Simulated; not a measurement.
{"series": "Guests in place of Al at 0.0 and 4.1 Å in CoAl(110)", "what_changes": "the guest", "about": "These values are gathered from the members' own records, and the series may have further members that aren't given here. A pair of members is compared in the methods that have both. The methods disagree on it if two put it in opposite orders, each by more than any stated margin, and it's otherwise too close to tell if one is within that margin. Signs are counted likewise. A percentage is null where the mean size is within the margin. Agreement between methods doesn't show that they're right.", "quantities": [{"quantity": "the formation energy at the inner site, in eV", "methods_and_checks": ["Plane-wave PAW DFT in VASP 6.6.1, with its usual datasets at 450 eV. rev-vdW-DF2 made the structures, from the proposals of the learned potential PET-MAD. RPBE, BEEF-vdW and r²SCAN+rVV10 are single points on those, with all lengths scaled to each one's own lattice. The face is an ideal one, in a small cell with no other defect, and energies are electronic unless they say otherwise. The outer site is that element's outermost, and the inner one the deepest that was calculated on the same sublattice, each with its depth under the face's outermost atoms. B, C, N, O, P, S, the halogens, Ga, As, In and Sb are counted from their hydrides less H2, H from H2, Mn from its free atom, and the rest from their solids. Our check against measurements, mostly quoted ones, had only lone atoms in pure metals, with no halogen and only two on a lattice site. It added the interstitials' zero-point energies. For the deepest H's energy against the enthalpy of solution in the bulk, in 14 cases (H), rev-vdW-DF2 was off by a mean 0.11 eV (24% of their mean size), and by 21% in the changes between them, which met our mark. The first figure is 42% in RPBE, 52% in BEEF-vdW and 23% in r²SCAN+rVV10. For the face's state against the deepest, beside the enthalpy of segregation, in 15 cases (C, S, Si and H), rev-vdW-DF2 was off by a mean 0.29 eV (23% of their mean size), and by 56% in the changes between them, which missed our mark. The first figure is 25% in RPBE, 25% in BEEF-vdW and 30% in r²SCAN+rVV10. Those on a lattice site were off by 0.70 eV (50%) and 0.75 eV (79%), against measurements that we had marked beforehand as weak."], "members": [{"member": "B"}, {"member": "C", "note": "At 0.0 Å the guest lies 0.9 Å off the site, beside or over the vacancy, rather than in it. At 4.1 Å the guest lies 1.0 Å off the site, beside or over the vacancy, rather than in it. The state at 0.0 Å has one of the film's atoms 1.4 Å off its site, so its energy includes that rearrangement.", "rev-vdW-DF2": 4.82, "RPBE": 5.16, "BEEF-vdW": 5.13, "r²SCAN+rVV10": 5.51}, {"member": "O", "note": "At 0.0 Å the guest lies 1.4 Å off the site, beside or over the vacancy, rather than in it. At 4.1 Å the guest lies 1.3 Å off the site, beside or over the vacancy, rather than in it. The state at 0.0 Å isn't the lowest that was found. A structure with the guest over 2.4 Å from the site lies 0.36 eV lower, in rev-vdW-DF2 on the structures' mesh, and such structures weren't sought for themselves.", "rev-vdW-DF2": 4.32, "RPBE": 4.73, "BEEF-vdW": 4.59, "r²SCAN+rVV10": 4.74}, {"member": "F", "note": "At 0.0 Å the guest lies 2.2 Å off the site, beside or over the vacancy, rather than in it. At 4.1 Å the guest lies 1.0 Å off the site, beside or over the vacancy, rather than in it. The state at 2.1 Å is 0.03 eV lower with spin in rev-vdW-DF2, with a moment of 2.3 μB. Every method's energy includes that gain, and the structure wasn't relaxed with it.", "rev-vdW-DF2": 5.28, "RPBE": 5.52, "BEEF-vdW": 5.36, "r²SCAN+rVV10": 5.73}, {"member": "Mg", "rev-vdW-DF2": 1.47, "RPBE": 1.48, "BEEF-vdW": 1.47, "r²SCAN+rVV10": 1.64}, {"member": "Si", "rev-vdW-DF2": -0.08, "RPBE": -0.06, "BEEF-vdW": -0.02, "r²SCAN+rVV10": -0.05}, {"member": "P"}, {"member": "S", "rev-vdW-DF2": 2.17, "RPBE": 2.86, "BEEF-vdW": 2.63, "r²SCAN+rVV10": 2.82}, {"member": "Cl", "note": "At 0.0 Å the guest lies 1.9 Å off the site, beside or over the vacancy, rather than in it.", "rev-vdW-DF2": 5.29, "RPBE": 5.9, "BEEF-vdW": 5.74, "r²SCAN+rVV10": 6.15}, {"member": "Sc"}, {"member": "Ti", "rev-vdW-DF2": -0.07, "RPBE": -0.01, "BEEF-vdW": 0.04, "r²SCAN+rVV10": 0.07}, {"member": "Ni", "note": "The state at 2.1 Å is 0.03 eV lower with spin in rev-vdW-DF2, with a moment of 3.2 μB. Every method's energy includes that gain, and the structure wasn't relaxed with it.", "rev-vdW-DF2": 1.78, "RPBE": 1.71, "BEEF-vdW": 1.78, "r²SCAN+rVV10": 2.08}, {"member": "Cu", "rev-vdW-DF2": 1.8, "RPBE": 1.75, "BEEF-vdW": 1.81, "r²SCAN+rVV10": 1.99}, {"member": "Zn", "note": "The state at 2.1 Å may be a magnet, as its test with spin gave no usable energy.", "rev-vdW-DF2": 1.21, "RPBE": 1.21, "BEEF-vdW": 1.24, "r²SCAN+rVV10": 1.28}, {"member": "Ga", "note": "The state at 2.1 Å may be a magnet, as its test with spin gave no usable energy."}, {"member": "Ge"}, {"member": "As"}, {"member": "Br", "note": "At 0.0 Å the guest lies 1.8 Å off the site, beside or over the vacancy, rather than in it.", "rev-vdW-DF2": 5.32, "RPBE": 5.93, "BEEF-vdW": 5.75, "r²SCAN+rVV10": 6.35}, {"member": "Zr"}, {"member": "Nb"}, {"member": "Mo", "rev-vdW-DF2": 1.68, "RPBE": 1.63, "BEEF-vdW": 1.79, "r²SCAN+rVV10": 2.03}, {"member": "Ru", "note": "The state at 0.0 Å is 0.04 eV lower with spin in rev-vdW-DF2, with a moment of 3.1 μB. Every method's energy includes that gain, and the structure wasn't relaxed with it. The state at 2.1 Å is 0.14 eV lower with spin in rev-vdW-DF2, with a moment of 5.5 μB. Every method's energy includes that gain, and the structure wasn't relaxed with it. The state at 4.1 Å is 0.11 eV lower with spin in rev-vdW-DF2, with a moment of 6.1 μB. Every method's energy includes that gain, and the structure wasn't relaxed with it.", "rev-vdW-DF2": 2.63, "RPBE": 2.51, "BEEF-vdW": 2.63, "r²SCAN+rVV10": 3.08}, {"member": "Rh", "rev-vdW-DF2": 2.17, "RPBE": 2.07, "BEEF-vdW": 2.18, "r²SCAN+rVV10": 2.57}, {"member": "Pd", "note": "The state at 2.1 Å is 0.03 eV lower with spin in rev-vdW-DF2, with a moment of 2.6 μB. Every method's energy includes that gain, and the structure wasn't relaxed with it.", "rev-vdW-DF2": 2.09, "RPBE": 2.03, "BEEF-vdW": 2.19, "r²SCAN+rVV10": 2.53}, {"member": "Ag", "rev-vdW-DF2": 2.88, "RPBE": 2.89, "BEEF-vdW": 3.04, "r²SCAN+rVV10": 3.3}, {"member": "In", "note": "The state at 2.1 Å may be a magnet, as its test with spin gave no usable energy.", "rev-vdW-DF2": 0.06, "RPBE": 0.5}, {"member": "Sn", "note": "The state at 0.0 Å may be a magnet, as its test with spin gave no usable energy.", "rev-vdW-DF2": 1.89, "RPBE": 1.96, "BEEF-vdW": 2.0, "r²SCAN+rVV10": 2.12}, {"member": "Sb"}, {"member": "Hf"}, {"member": "Ta", "r²SCAN+rVV10": 0.9}, {"member": "W", "rev-vdW-DF2": 1.51, "RPBE": 1.47, "BEEF-vdW": 1.65, "r²SCAN+rVV10": 1.86}, {"member": "Ir", "note": "The state at 2.1 Å is 0.04 eV lower with spin in rev-vdW-DF2, with a moment of 3.8 μB. Every method's energy includes that gain, and the structure wasn't relaxed with it.", "rev-vdW-DF2": 2.29, "RPBE": 2.17, "BEEF-vdW": 2.3, "r²SCAN+rVV10": 2.69}, {"member": "Pt", "note": "The state at 4.1 Å may be a magnet, as its test with spin gave no usable energy.", "rev-vdW-DF2": 1.82, "RPBE": 1.72, "BEEF-vdW": 1.9, "r²SCAN+rVV10": 2.23}]}, {"quantity": "the energy at the outer site over that at the inner, in eV", "methods_and_checks": ["Plane-wave PAW DFT in VASP 6.6.1, with its usual datasets at 450 eV. rev-vdW-DF2 made the structures, from the proposals of the learned potential PET-MAD. RPBE, BEEF-vdW and r²SCAN+rVV10 are single points on those, with all lengths scaled to each one's own lattice. The face is an ideal one, in a small cell with no other defect, and energies are electronic unless they say otherwise. The outer site is that element's outermost, and the inner one the deepest that was calculated on the same sublattice, each with its depth under the face's outermost atoms. B, C, N, O, P, S, the halogens, Ga, As, In and Sb are counted from their hydrides less H2, H from H2, Mn from its free atom, and the rest from their solids. Our check against measurements, mostly quoted ones, had only lone atoms in pure metals, with no halogen and only two on a lattice site. It added the interstitials' zero-point energies. For the deepest H's energy against the enthalpy of solution in the bulk, in 14 cases (H), rev-vdW-DF2 was off by a mean 0.11 eV (24% of their mean size), and by 21% in the changes between them, which met our mark. The first figure is 42% in RPBE, 52% in BEEF-vdW and 23% in r²SCAN+rVV10. For the face's state against the deepest, beside the enthalpy of segregation, in 15 cases (C, S, Si and H), rev-vdW-DF2 was off by a mean 0.29 eV (23% of their mean size), and by 56% in the changes between them, which missed our mark. The first figure is 25% in RPBE, 25% in BEEF-vdW and 30% in r²SCAN+rVV10. Those on a lattice site were off by 0.70 eV (50%) and 0.75 eV (79%), against measurements that we had marked beforehand as weak."], "members": [{"member": "B", "rev-vdW-DF2": -0.15, "RPBE": -0.24, "BEEF-vdW": -0.24, "r²SCAN+rVV10": -0.32}, {"member": "C", "note": "At 0.0 Å the guest lies 0.9 Å off the site, beside or over the vacancy, rather than in it. At 4.1 Å the guest lies 1.0 Å off the site, beside or over the vacancy, rather than in it. The state at 0.0 Å has one of the film's atoms 1.4 Å off its site, so its energy includes that rearrangement.", "rev-vdW-DF2": -0.94}, {"member": "O", "note": "At 0.0 Å the guest lies 1.4 Å off the site, beside or over the vacancy, rather than in it. At 4.1 Å the guest lies 1.3 Å off the site, beside or over the vacancy, rather than in it. The state at 0.0 Å isn't the lowest that was found. A structure with the guest over 2.4 Å from the site lies 0.36 eV lower, in rev-vdW-DF2 on the structures' mesh, and such structures weren't sought for themselves.", "rev-vdW-DF2": -1.85, "RPBE": -2.04, "BEEF-vdW": -2.13, "r²SCAN+rVV10": -2.17}, {"member": "F", "note": "At 0.0 Å the guest lies 2.2 Å off the site, beside or over the vacancy, rather than in it. At 4.1 Å the guest lies 1.0 Å off the site, beside or over the vacancy, rather than in it. The state at 2.1 Å is 0.03 eV lower with spin in rev-vdW-DF2, with a moment of 2.3 μB. Every method's energy includes that gain, and the structure wasn't relaxed with it.", "rev-vdW-DF2": -3.35, "RPBE": -3.57, "BEEF-vdW": -3.61, "r²SCAN+rVV10": -3.76}, {"member": "Mg", "rev-vdW-DF2": -0.57, "BEEF-vdW": -0.57}, {"member": "Si", "rev-vdW-DF2": -0.23, "RPBE": -0.27, "r²SCAN+rVV10": -0.34}, {"member": "P", "RPBE": -1.05, "BEEF-vdW": -1.06, "r²SCAN+rVV10": -1.27}, {"member": "S", "rev-vdW-DF2": -2.07, "RPBE": -2.15, "BEEF-vdW": -2.22, "r²SCAN+rVV10": -2.53}, {"member": "Cl", "note": "At 0.0 Å the guest lies 1.9 Å off the site, beside or over the vacancy, rather than in it.", "rev-vdW-DF2": -3.98, "RPBE": -4.3, "BEEF-vdW": -4.37, "r²SCAN+rVV10": -4.71}, {"member": "Sc", "rev-vdW-DF2": -0.77, "r²SCAN+rVV10": -0.97}, {"member": "Ti", "rev-vdW-DF2": 0.12, "RPBE": 0.08, "BEEF-vdW": 0.06, "r²SCAN+rVV10": 0.03}, {"member": "Ni", "note": "The state at 2.1 Å is 0.03 eV lower with spin in rev-vdW-DF2, with a moment of 3.2 μB. Every method's energy includes that gain, and the structure wasn't relaxed with it.", "rev-vdW-DF2": 0.05, "RPBE": -0.05, "BEEF-vdW": -0.08, "r²SCAN+rVV10": -0.05}, {"member": "Cu", "rev-vdW-DF2": -0.03, "RPBE": -0.13, "r²SCAN+rVV10": -0.06}, {"member": "Zn", "note": "The state at 2.1 Å may be a magnet, as its test with spin gave no usable energy.", "rev-vdW-DF2": -0.24, "RPBE": -0.31, "BEEF-vdW": -0.35, "r²SCAN+rVV10": -0.21}, {"member": "Ga", "note": "The state at 2.1 Å may be a magnet, as its test with spin gave no usable energy.", "rev-vdW-DF2": -0.47, "r²SCAN+rVV10": -0.49}, {"member": "Ge", "rev-vdW-DF2": -0.9, "RPBE": -0.94, "BEEF-vdW": -0.97, "r²SCAN+rVV10": -1.02}, {"member": "As", "rev-vdW-DF2": -1.58, "RPBE": -1.62, "BEEF-vdW": -1.66, "r²SCAN+rVV10": -1.88}, {"member": "Br", "note": "At 0.0 Å the guest lies 1.8 Å off the site, beside or over the vacancy, rather than in it.", "rev-vdW-DF2": -4.34, "RPBE": -4.59, "BEEF-vdW": -4.69, "r²SCAN+rVV10": -5.23}, {"member": "Zr", "rev-vdW-DF2": -0.98, "RPBE": -0.97, "r²SCAN+rVV10": -1.29}, {"member": "Nb", "rev-vdW-DF2": -0.25, "BEEF-vdW": -0.3, "r²SCAN+rVV10": -0.49}, {"member": "Mo", "RPBE": -0.18, "BEEF-vdW": -0.23, "r²SCAN+rVV10": -0.39}, {"member": "Ru", "note": "The state at 0.0 Å is 0.04 eV lower with spin in rev-vdW-DF2, with a moment of 3.1 μB. Every method's energy includes that gain, and the structure wasn't relaxed with it. The state at 2.1 Å is 0.14 eV lower with spin in rev-vdW-DF2, with a moment of 5.5 μB. Every method's energy includes that gain, and the structure wasn't relaxed with it. The state at 4.1 Å is 0.11 eV lower with spin in rev-vdW-DF2, with a moment of 6.1 μB. Every method's energy includes that gain, and the structure wasn't relaxed with it.", "rev-vdW-DF2": -0.47, "RPBE": -0.54, "BEEF-vdW": -0.58, "r²SCAN+rVV10": -0.77}, {"member": "Rh", "rev-vdW-DF2": -0.46, "RPBE": -0.57, "BEEF-vdW": -0.61, "r²SCAN+rVV10": -0.7}, {"member": "Pd", "note": "The state at 2.1 Å is 0.03 eV lower with spin in rev-vdW-DF2, with a moment of 2.6 μB. Every method's energy includes that gain, and the structure wasn't relaxed with it.", "rev-vdW-DF2": -0.58, "RPBE": -0.71, "BEEF-vdW": -0.77, "r²SCAN+rVV10": -0.8}, {"member": "Ag", "rev-vdW-DF2": -0.94, "BEEF-vdW": -1.15}, {"member": "In", "note": "The state at 2.1 Å may be a magnet, as its test with spin gave no usable energy.", "rev-vdW-DF2": -1.68, "RPBE": -1.72, "BEEF-vdW": -1.77, "r²SCAN+rVV10": -1.83}, {"member": "Sn", "note": "The state at 0.0 Å may be a magnet, as its test with spin gave no usable energy.", "rev-vdW-DF2": -1.97, "RPBE": -1.97, "BEEF-vdW": -2.03, "r²SCAN+rVV10": -2.19}, {"member": "Sb", "rev-vdW-DF2": -2.42, "RPBE": -2.39, "BEEF-vdW": -2.44, "r²SCAN+rVV10": -2.75}, {"member": "Hf", "rev-vdW-DF2": -0.6, "RPBE": -0.63, "BEEF-vdW": -0.63, "r²SCAN+rVV10": -0.8}, {"member": "Ta", "rev-vdW-DF2": -0.06, "RPBE": -0.07, "BEEF-vdW": -0.08, "r²SCAN+rVV10": -0.25}, {"member": "W", "rev-vdW-DF2": 0.07, "RPBE": 0.05, "BEEF-vdW": 0.03, "r²SCAN+rVV10": -0.12}, {"member": "Ir", "note": "The state at 2.1 Å is 0.04 eV lower with spin in rev-vdW-DF2, with a moment of 3.8 μB. Every method's energy includes that gain, and the structure wasn't relaxed with it.", "rev-vdW-DF2": -0.57}, {"member": "Pt", "note": "The state at 4.1 Å may be a magnet, as its test with spin gave no usable energy.", "rev-vdW-DF2": -0.67, "BEEF-vdW": -0.84, "r²SCAN+rVV10": -0.97}]}]}